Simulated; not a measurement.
{"material": "amorphous Ta₀.₈Tb₀.₂O₂.₃ on 4H-SiC", "family": "amorphous insulators on GaN and silicon carbide", "design": {"channel": "4H-SiC", "host": "Ta", "guest": "Tb", "share": 0.2, "nitrogen": 0}, "what": "one cell of amorphous Ta₀.₈Tb₀.₂O₂.₃", "formula": "Ta24Tb6O69", "method": "Quenched from the melt with the learned potential PET-MAD, which also gave the vibrations, and relaxed with its cell in r²SCAN (our DFT code). The gap with vibrations is from one snapshot, so its difference from the gap at rest is noisy. A gap is at Γ. It passes over one filled level for every 20 anions, and up to as many empty ones that are spread over fewer than ten atoms. The optical permittivity is from r²SCAN in VASP.", "check_against_measurements": {"summary": "Barriers for holes were compared with 18 photoemission values from three groups, mostly of simple oxides on GaN. A change of insulator within one group's values was 0.63 eV off, against 1.03 eV for predicting no change, but among the metal oxides alone it was hardly better than predicting no change. Barriers for electrons failed the same check (1.6 eV off, no better than no change), and oxynitrides, the interface's own dipole and the other properties are unchecked.", "properties": {"barrier for holes": {"bar": "missed, with an error in a change of 0.63 eV, where 0.5 was allowed and predicting no change gives 1.03", "least_change_taken_as_resolved": "0.65 eV"}}, "failed": {"barrier for electrons": "an error in a change of 1.63 eV, against a bar of 0.50 and 1.60 for predicting no change"}}, "known_limit": "Against 12 measured cases on GaN and SiC, ten of this method's conduction edges were within about 0.8 eV, as often high as low. MgO's was about 3 eV too low, and that of an oxide of Al and Ti 1.5 eV too high. So a change in the barrier for electrons between insulators was no better than predicting none. Where our DFT code holds a lanthanide's 4f shell in the core, it uses pslibrary's PAW files with an added f projector. That projector was set by agreement with VASP, so a repeat in VASP isn't wholly independent.", "caveats": ["The learned potential treated Tb as Y. DFT has Tb with its 4f shell in the core, so the edges leave out any 4f levels.", "By our own rule, a cell is partly crystallised if its cations' strongest Bragg peak is over half a perfect crystal's. Glassy ones have 0.15 to 0.4 of it, and some lie between.", "The hybrid's gaps of these glasses can miss those of real films by about 2 eV either way. Silica's is 9.9 eV against a measured 8.9 (Afanas'ev and Stesmans, 2000), and MgO's barriers on GaN are 2.3 eV for holes and 0.1 for electrons, against a measured 1.2 and 2.8 (Supardan and colleagues, 2019)."], "quench_ps": 13.8, "partly_crystallised": false, "density_g_cm3": 7.174, "optical_permittivity_zz": 3.94, "gap_ev": {"r2scan": 4.191, "hse06": 5.257, "dielectric_dependent_pbe0": 6.061, "dielectric_dependent_pbe0_with_vibrations": 5.689}, "cations": {"Ta": {"anions_around": 5.625, "median_bond_angstrom": 1.953}, "Tb": {"anions_around": 6.667, "median_bond_angstrom": 2.333}}, "largest_force_left_ev_angstrom": 0.047, "structure_from_learned_potential": {"lattice_angstrom": [[11.387, 0.0, 0.0], [0.0, 11.387, 0.0], [0.0, 0.0, 11.387]], "sites_fractional": [["O", 0.0766, 0.5335, 0.2076], ["Ta", 0.2562, 0.2754, 0.0359], ["Ta", 0.1622, 0.2352, 0.7822], ["O", 0.3192, 0.5807, 0.5399], ["O", 0.7775, 0.2352, 0.1079], ["O", 0.7887, 0.1371, 0.3481], ["O", 0.412, 0.2549, 0.1094], ["Ta", 0.5684, 0.7904, 0.357], ["O", 0.7667, 0.2665, 0.5723], ["O", 0.7773, 0.7751, 0.6782], ["Ta", 0.3019, 0.0076, 0.7137], ["O", 0.0215, 0.2262, 0.6898], ["O", 0.6082, 0.4121, 0.2038], ["O", 0.7933, 0.5024, 0.4471], ["O", 0.8167, 0.4767, 0.2174], ["Ta", 0.3314, 0.7811, 0.1447], ["O", 0.6148, 0.3733, 0.9699], ["O", 0.3721, 0.9306, 0.0805], ["Ta", 0.6379, 0.6858, 0.6699], ["O", 0.3732, 0.421, 0.3351], ["O", 0.9928, 0.161, 0.2184], ["Ta", 0.4579, 0.4958, 0.4847], ["O", 0.7214, 0.9585, 0.9933], ["O", 0.4544, 0.9927, 0.7496], ["Tb", 0.6403, 0.031, 0.8242], ["O", 0.972, 0.6024, 0.9985], ["O", 0.6049, 0.766, 0.5192], ["O", 0.1739, 0.0711, 0.8136], ["Ta", 0.442, 0.0852, 0.0922], ["O", 0.4454, 0.901, 0.3965], ["Ta", 0.0869, 0.7626, 0.7393], ["O", 0.3266, 0.2913, 0.8839], ["O", 0.2435, 0.8936, 0.2681], ["O", 0.02, 0.8222, 0.8796], ["O", 0.2046, 0.3884, 0.6991], ["O", 0.0162, 0.8877, 0.6523], ["O", 0.5886, 0.4004, 0.4205], ["Ta", 0.9207, 0.3294, 0.6124], ["O", 0.1295, 0.059, 0.3792], ["O", 0.006, 0.465, 0.575], ["O", 0.2374, 0.1187, 0.0814], ["Tb", 0.3625, 0.6861, 0.8239], ["Ta", 0.8691, 0.8897, 0.9464], ["O", 0.849, 0.3989, 0.7433], ["O", 0.8847, 0.7897, 0.1306], ["Ta", 0.1668, 0.5426, 0.5995], ["Ta", 0.856, 0.9176, 0.6229], ["O", 0.8388, 0.9613, 0.7958], ["Ta", 0.8551, 0.5926, 0.8674], ["O", 0.9459, 0.9971, 0.0442], ["O", 0.966, 0.633, 0.7579], ["Ta", 0.975, 0.1245, 0.374], ["O", 0.7951, 0.7326, 0.9219], ["O", 0.6908, 0.8984, 0.3016], ["Tb", 0.964, 0.4845, 0.3655], ["O", 0.8965, 0.0549, 0.524], ["O", 0.5726, 0.0971, 0.1891], ["O", 0.7334, 0.2022, 0.8357], ["O", 0.4025, 0.3597, 0.5648], ["O", 0.957, 0.6814, 0.31], ["Tb", 0.4996, 0.2642, 0.3017], ["Ta", 0.6823, 0.5167, 0.3307], ["O", 0.5304, 0.6098, 0.3696], ["Tb", 0.7722, 0.0538, 0.1652], ["O", 0.2305, 0.3973, 0.1401], ["Ta", 0.0132, 0.6771, 0.1367], ["O", 0.9287, 0.9563, 0.288], ["Ta", 0.8465, 0.8095, 0.3148], ["Ta", 0.6963, 0.3554, 0.825], ["O", 0.5328, 0.7552, 0.7665], ["Ta", 0.3951, 0.3539, 0.7315], ["Ta", 0.7141, 0.13, 0.4983], ["Ta", 0.2377, 0.4999, 0.2752], ["O", 0.7158, 0.6858, 0.3011], ["O", 0.8171, 0.4445, 0.9549], ["O", 0.5086, 0.095, 0.951], ["O", 0.5656, 0.1565, 0.4513], ["Ta", 0.7338, 0.3838, 0.0928], ["O", 0.1552, 0.4839, 0.4186], ["O", 0.1944, 0.6198, 0.7543], ["Tb", 0.098, 0.9987, 0.1616], ["O", 0.8531, 0.8276, 0.4758], ["O", 0.5584, 0.3212, 0.7383], ["O", 0.3417, 0.6955, 0.0089], ["O", 0.2804, 0.9905, 0.5521], ["Ta", 0.3035, 0.994, 0.3847], ["O", 0.3093, 0.186, 0.6943], ["O", 0.3602, 0.1203, 0.3039], ["O", 0.5589, 0.5536, 0.6003], ["O", 0.2876, 0.6499, 0.2563], ["O", 0.244, 0.8439, 0.7565], ["O", 0.6989, 0.0104, 0.6191], ["O", 0.4822, 0.7675, 0.2105], ["O", 0.7041, 0.562, 0.7819], ["O", 0.4047, 0.503, 0.7861], ["O", 0.1139, 0.2798, 0.9348], ["O", 0.9693, 0.2811, 0.4411], ["O", 0.0942, 0.6853, 0.5738], ["O", 0.1362, 0.782, 0.114]]}, "structure_after_r2scan": {"lattice_angstrom": [[11.432, -0.076, 0.01], [-0.076, 11.304, 0.031], [0.01, 0.031, 11.465]], "sites_fractional": [["O", 0.0766, 0.5338, 0.2089], ["Ta", 0.2515, 0.273, 0.0381], ["Ta", 0.1605, 0.2353, 0.7851], ["O", 0.3198, 0.5801, 0.5408], ["O", 0.7785, 0.2376, 0.1092], ["O", 0.7917, 0.1393, 0.3466], ["O", 0.4104, 0.2542, 0.1061], ["Ta", 0.567, 0.7927, 0.3584], ["O", 0.7673, 0.2643, 0.5709], ["O", 0.7816, 0.7712, 0.6764], ["Ta", 0.3019, 0.0108, 0.7122], ["O", 0.0206, 0.2273, 0.6918], ["O", 0.6081, 0.4126, 0.2024], ["O", 0.7897, 0.5037, 0.4446], ["O", 0.816, 0.4817, 0.2154], ["Ta", 0.3326, 0.781, 0.1461], ["O", 0.6157, 0.3725, 0.9711], ["O", 0.37, 0.9321, 0.0791], ["Ta", 0.6389, 0.6849, 0.6687], ["O", 0.3708, 0.4203, 0.3386], ["O", 0.9933, 0.1617, 0.2175], ["Ta", 0.4568, 0.4947, 0.4853], ["O", 0.7225, 0.9575, 0.991], ["O", 0.4532, 0.9926, 0.7482], ["Tb", 0.6405, 0.0267, 0.8212], ["O", 0.9722, 0.6034, 0.9975], ["O", 0.6069, 0.7669, 0.5191], ["O", 0.1734, 0.071, 0.8141], ["Ta", 0.4447, 0.0865, 0.0883], ["O", 0.4439, 0.8996, 0.3982], ["Ta", 0.0887, 0.7644, 0.7398], ["O", 0.3224, 0.2907, 0.8844], ["O", 0.2447, 0.8895, 0.2697], ["O", 0.0199, 0.8249, 0.8774], ["O", 0.2057, 0.3893, 0.6984], ["O", 0.0162, 0.8878, 0.6519], ["O", 0.5855, 0.4008, 0.4184], ["Ta", 0.9203, 0.3288, 0.6135], ["O", 0.1294, 0.058, 0.3767], ["O", 0.0055, 0.4661, 0.5758], ["O", 0.2325, 0.1161, 0.081], ["Tb", 0.3638, 0.6909, 0.8265], ["Ta", 0.87, 0.892, 0.9435], ["O", 0.8486, 0.3974, 0.7426], ["O", 0.886, 0.7895, 0.131], ["Ta", 0.1677, 0.5433, 0.6014], ["Ta", 0.8572, 0.9166, 0.6216], ["O", 0.8404, 0.9621, 0.7934], ["Ta", 0.8563, 0.5936, 0.8669], ["O", 0.9455, 0.999, 0.0432], ["O", 0.9684, 0.6321, 0.758], ["Ta", 0.9763, 0.126, 0.3725], ["O", 0.7963, 0.7333, 0.9217], ["O", 0.6916, 0.9007, 0.305], ["Tb", 0.9627, 0.4847, 0.3667], ["O", 0.8969, 0.0535, 0.5205], ["O", 0.573, 0.097, 0.1858], ["O", 0.7315, 0.2008, 0.8355], ["O", 0.4048, 0.3589, 0.5689], ["O", 0.9563, 0.6817, 0.3096], ["Tb", 0.498, 0.2644, 0.3001], ["Ta", 0.6802, 0.5179, 0.3284], ["O", 0.5298, 0.6114, 0.3705], ["Tb", 0.7753, 0.0533, 0.1635], ["O", 0.2234, 0.3851, 0.1508], ["Ta", 0.0118, 0.6764, 0.1363], ["O", 0.9276, 0.9574, 0.2872], ["Ta", 0.8461, 0.8087, 0.3156], ["Ta", 0.6959, 0.3556, 0.8264], ["O", 0.5376, 0.7569, 0.7659], ["Ta", 0.3943, 0.3557, 0.735], ["Ta", 0.7158, 0.1277, 0.495], ["Ta", 0.2351, 0.497, 0.2778], ["O", 0.7136, 0.6878, 0.2983], ["O", 0.8179, 0.4437, 0.9531], ["O", 0.5113, 0.0948, 0.9482], ["O", 0.5687, 0.1552, 0.4477], ["Ta", 0.7345, 0.3863, 0.0923], ["O", 0.1545, 0.4853, 0.4209], ["O", 0.1949, 0.6213, 0.7549], ["Tb", 0.0965, 0.994, 0.1642], ["O", 0.8545, 0.8261, 0.475], ["O", 0.5566, 0.3232, 0.7422], ["O", 0.343, 0.6946, 0.0115], ["O", 0.2794, 0.9886, 0.5526], ["Ta", 0.3016, 0.9916, 0.3855], ["O", 0.308, 0.1879, 0.6953], ["O", 0.3598, 0.1184, 0.3052], ["O", 0.5592, 0.5523, 0.6001], ["O", 0.2895, 0.6468, 0.2555], ["O", 0.244, 0.8464, 0.7587], ["O", 0.7012, 0.0084, 0.6174], ["O", 0.4831, 0.7709, 0.2104], ["O", 0.7055, 0.5614, 0.782], ["O", 0.4034, 0.506, 0.7883], ["O", 0.1119, 0.2801, 0.9362], ["O", 0.9706, 0.2819, 0.4417], ["O", 0.0989, 0.6881, 0.5754], ["O", 0.1361, 0.7816, 0.1137]]}, "run_times": ["r²SCAN and HSE06 on the channel's crystal in our DFT code (8 atoms): 8 s on 16 vCPUs (Intel Xeon).", "melt, quench and vibrations of the glass with PET-MAD, 6 runs (99 atoms): 1,181 to 1,871 s each on 4 vCPUs (AMD EPYC, Intel Xeon).", "r²SCAN relaxation of the glass in our DFT code, 6 runs (99 atoms): 230 to 489 s each on 16 vCPUs (AMD EPYC, Intel Xeon).", "levels of the glass in our DFT code, once with HSE06 and twice with dielectric-dependent PBE0, 6 runs (99 atoms): 215 to 563 s each on 16 vCPUs (AMD EPYC, Intel Xeon).", "melt and quench of the insulator on the channel with PET-MAD, 10 runs (279 atoms): 994 to 2,806 s each on 16 vCPUs (AMD EPYC).", "r²SCAN relaxation of the stack in our DFT code, 10 runs (375 atoms): 221 to 491 s each on 16 vCPUs (AMD EPYC, Intel Xeon)."]}